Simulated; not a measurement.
{"formula": "K2PaUTe4", "space_group": "P2/m", "property": "electric field gradients and quadrupole couplings", "method": {"name": "r²SCAN+rVV10", "program": "dft", "known_error": "In our tests on 74 crystals, none a known magnet or with a U, 83 quadrupole couplings lay typically 10% from the measured ones, but small ones can be far off, and in four salts with nearly degenerate d orbitals Fe's Mössbauer splittings were mostly 1.6 to 3 times too large."}, "notes": ["The gradients are for atoms at rest. Vzz is the tensor's principal value of largest size. A coupling is the size of eQVzz/h, for the isotope's tabulated quadrupole moment Q (Stone, IAEA, INDC(NDS)-0833, 2021). A site's number counts its element's sites in the structure's order.", "Spin–orbit coupling is left out, which can move the gradients at and beside Pa, U and Te. In our tests it moved some heavy elements' by next to nothing, and Bi's in Bi₂Se₃ by over half.", "The gradients are those of the magnetic state, whose order, uneven filling of the orbitals or slight distortion can give a site a gradient or an asymmetry that the structure's symmetry forbids. Where it makes a site's atoms differ, the largest is given. An NQR line leaves out the hyperfine field of that order, which would split it.", "The remaining notes are on the crystal's structure and ground state.", "Few compounds of Pa have been made, so a missing competing phase is likelier than usual.", "A partly filled 5f shell has several states in r²SCAN, and a calculation can end in one that is up to 0.1 eV per atom above the lowest, with another gap and another ranking of the magnetic orders. In our tests, r²SCAN's volumes for metals with moments on uranium, plutonium or americium ran from 6% too small to 15% too large.", "The ground state's moments on protactinium and uranium are the spins alone, without the orbital moments that spin–orbit coupling brings. The real moments on protactinium and uranium, and their order, may be quite different, and in many such metals they vanish.", "DFT can miss strong correlation in the 5f bands of protactinium and uranium, so the real states at the Fermi level may be quite different.", "r²SCAN+rVV10 can give a metal moments that are too large, or that the real one lacks, and can choose the wrong order."], "caution": "Some of these results are doubtful; see the notes after them.", "structure": {"cell": {"a": 7.793, "b": 4.443, "c": 8.639, "beta": 107.03}, "sites": [["K", "1a", 0, 0, 0], ["K", "1e", 0.5, 0.5, 0], ["Pa", "1f", 0, 0.5, 0.5], ["U", "1g", 0.5, 0, 0.5], ["Te", "2m", 0.2387, 0, 0.7196], ["Te", "2n", 0.2572, 0.5, 0.2802]], "relaxed_in": "r²SCAN+rVV10", "starting_structure": "a calculated one from the Alexandria database"}, "values": {"sites": {"K1": {"Vzz_1e21_V_per_m2": -0.87, "asymmetry": 0.0, "Vzz_axis": "at 48° to its shortest bond (to Te)", "isotope": "39K", "quadrupole_coupling_size_MHz": 1.27, "highest_NQR_line_MHz": 0.636}, "K2": {"Vzz_1e21_V_per_m2": -0.83, "asymmetry": 0.01, "Vzz_axis": "at 47° to its shortest bond (to Te)", "isotope": "39K", "quadrupole_coupling_size_MHz": 1.21, "highest_NQR_line_MHz": 0.606}, "Pa": {"Vzz_1e21_V_per_m2": null}, "U": {"Vzz_1e21_V_per_m2": null}, "Te1": {"Vzz_1e21_V_per_m2": -0.96, "asymmetry": 0.05}, "Te2": {"Vzz_1e21_V_per_m2": 1.07, "asymmetry": 0.88}}}, "ground_state": {"method": "r²SCAN+rVV10", "program": "dft", "energy_above_hull_meV_per_atom": 9, "magnetic_order": "antiferromagnetic", "kind_of_order_is_decided_in_this_method": false}, "notes_on_the_results": {"notes": ["In 10²¹ V/m², Vzz comes out as −7.3 (asymmetry 0.92) at Pa and −2.35 (asymmetry 0.61) at U. That isn't given as a value, since the f shell may be partly filled, and this calculation can't be relied on for which of its orbitals are filled.", "At Te1 and Te2, a coarser mesh of k-points may change the gradient by up to a quarter, or by 0.04 × 10²¹ V/m² where it is small.", "Where the asymmetry is near 1, Vzz's sign and axis say little.", "The remaining notes are on the crystal's structure and ground state.", "The magnetic order is undecided, since the lowest states are too close to rank with confidence.", "Spin–orbit coupling takes the ground state's density of states at the Fermi level from 0.29 to 0.39 per eV per atom."]}, "run_times": {"this_property": ["r²SCAN+rVV10 single point with electric field gradients, 2 runs (16 atoms, spin-polarised): 98 s (168 k-points) and 2.5 min (336 k-points) on 16 vCPUs (AMD EPYC)."]}}